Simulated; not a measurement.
{"formula": "Cr2MnC2", "space_group": "Cmcm", "property": "Bader charges", "method": {"name": "r²SCAN, with Bader's analysis of the density", "program": "our DFT code", "known_error": "In our tests on over 100 crystals, our DFT code's and VASP's mean charges of an element differed by 0.01 e in the median, and by about 0.3 e at most, in perchlorates, where our DFT code's match a calculation with all the electrons."}, "notes": ["Sites are numbered by element in the order of the structure's list, and are given only where an element's atoms differ by 0.05 e or more.", "A Bader charge is not an oxidation state: in a salt it's usually smaller, and in an alloy it also counts how the atoms share the space.", "Our own script averages the atoms' charges, and gives any maximum of the density on a bond between two like atoms of a non-metal or metalloid to those atoms.", "Electrons between the atoms, as in an electride, count as an atom's unless the density has a maximum there.", "The remaining notes are on the crystal's structure and ground state.", "r²SCAN puts the magnetic metals Cr, Fe and Co too low in energy beside many of their compounds, so one that has been made can seem unstable, most of all where that element is among its competing phases.", "r²SCAN can give a metal moments that are too large, or that the real one lacks, and can choose the wrong order."], "structure": {"cell": {"a": 2.821, "b": 9.155, "c": 7.039}, "sites": [["Cr", "8f", 0, 0.3599, 0.0718], ["Mn", "4c", 0, 0.1017, 0.25], ["C", "4a", 0, 0, 0], ["C", "4c", 0, 0.7456, 0.25]], "relaxed_in": "r²SCAN", "starting_structure": "a calculated one from the Alexandria database"}, "values": {"mean_charges_e": {"Cr": 1.02, "Mn": 0.93, "C": -1.49}, "charges_of_unlike_sites_e": {"C1": -1.52, "C2": -1.46}, "mean_basin_volumes_Å3": {"Cr": 8.8, "Mn": 8.7, "C": 9.6}}, "ground_state": {"method": "r²SCAN", "program": "our DFT code", "energy_above_hull_meV_per_atom": 68, "magnetic_order": "antiferromagnetic"}, "run_times": {"this_property": ["Our DFT code, r²SCAN single point with Bader charges (20 atoms, 480 k-points, spin-polarised): 51 s on 16 vCPUs (AMD EPYC)."]}}